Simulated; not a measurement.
{"formula": "LaLuCu2O2S2", "space_group": "P4mm", "property": "effective masses", "method": {"name": "r²SCAN without spin–orbit coupling or phonons, as the bare bands' conductivity masses, averaged over each edge's carriers at 300 K", "program": "The DFT code and BoltzTraP2 26.3.1", "known_error": "In our tests against HSE06 with spin–orbit coupling, r²SCAN's mean masses were 8% off for the electrons of 12 semiconductors and 13% off for the holes of nine, which were mostly too light."}, "notes": ["A carrier's mass is the harmonic mean over directions.", "The distance to the next band is the least at one k-point, among the states within 0.1 eV of the edge.", "r²SCAN puts lutetium's filled 4f level too high, so it may form the valence top here or mix into it, where a real crystal's doesn't.", "The remaining notes are on the crystal's structure and ground state.", "r²SCAN binds monovalent Cu in oxides too weakly against divalent Cu and the metal, by about 0.1 eV for each Cu atom in our test against measurement. So it makes Cu₂O unstable against CuO and Cu, though the real one is stable.", "r²SCAN puts Cu's and Ag's filled d levels too high, so such a compound's gap is typically 0.6 to 1.1 eV too narrow, and can close."], "values": {"electron_mass_mₑ": 0.38, "electron_masses_by_direction_mₑ": {"in the ab plane": 0.31, "along c": 0.69}, "electron_density_of_states_mass_mₑ": 0.39, "effective_density_of_conduction_states_at_300_K_per_cm3": 6.1e+18, "conduction_bottom_at": "Γ", "distance_to_the_next_conduction_band_eV": 0.26, "hole_mass_mₑ": 1.2, "hole_masses_by_direction_mₑ": {"in the ab plane": 0.92, "along c": 3.9}, "hole_density_of_states_mass_mₑ": 2.6, "effective_density_of_valence_states_at_300_K_per_cm3": 1e+20, "valence_top_at": "Γ", "distance_to_the_next_valence_band_eV": 0.0}, "structure": {"cell": {"a": 3.868, "c": 8.406}, "sites": [["La", "1a", 0, 0, 0], ["Lu", "1b", 0.5, 0.5, 0.2824], ["Cu", "2c", 0.5, 0, 0.6357], ["O", "2c", 0.5, 0, 0.1605], ["S", "1a", 0, 0, 0.4751], ["S", "1b", 0.5, 0.5, 0.8109]], "relaxed_in": "r²SCAN", "starting_structure": "a calculated one from the Open Quantum Materials Database"}, "ground_state": {"method": "r²SCAN", "program": "dft", "energy_above_hull_meV_per_atom": 50, "magnetic_order": "none"}, "notes_on_the_results": {"notes": ["Two bands meet at the valence top, to within 5 meV."]}, "run_times": {"this_property": ["r²SCAN single point with band energies, 5 runs (8 atoms, 72 k-points): from 5 s (bands at 1 k-point) to 22 s (bands at 98 k-points) on 4 vCPUs (Intel Xeon), summing to 72 s.", "r²SCAN single point with band energies, 2 runs (8 atoms, 72 k-points, bands at 320 k-points): 13 s each on 16 vCPUs (Intel Xeon).", "BoltzTraP2, band interpolation and Boltzmann transport (8 atoms, 5 bands, 370 irreducible k-points): 19 s on 4 vCPUs (Intel Xeon).", "Together these used 13 vCPU-minutes."]}}